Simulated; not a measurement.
{"formula": "Ca2Co3O8", "space_group": "P-1", "property": "band gap", "method": {"name": "HSE06, without phonons or spin–orbit coupling", "program": "dft", "known_error": "In our tests on 44 magnetic insulators of 3d metals, HSE06 missed the measured gap, mostly an edge of absorption, by 0.7 eV on average, and was usually too wide."}, "notes": ["The least direct gap is taken within one spin.", "Excitations within a partly filled d shell can absorb light far below this gap.", "Coordinates of k are in the reciprocal axes of the conventional cell.", "The remaining notes are on the crystal's structure and ground state.", "r²SCAN+U can choose the wrong magnetic order, or give one to a crystal that really has none.", "With a U, an order of the d orbitals can distort a crystal far more than it really does."], "caution": "The crystal's structure or ground state is in some doubt; see the notes after the results.", "structure": {"cell": {"a": 4.899, "b": 5.729, "c": 6.114, "alpha": 116.89, "beta": 107.35, "gamma": 90.07}, "sites": [["Ca", "2i", 0.1725, 0.7216, 0.4505], ["Co", "1a", 0, 0, 0], ["Co", "2i", 0.4951, 0.2559, 0.0006], ["O", "2i", 0.1059, 0.6824, 0.8093], ["O", "2i", 0.1153, 0.1237, 0.8021], ["O", "2i", 0.4036, 0.0887, 0.1924], ["O", "2i", 0.4644, 0.5895, 0.2052]], "relaxed_in": "r²SCAN+U (U = 2.3 eV on Co)", "starting_structure": "a calculated one from the Materials Project"}, "values": {"band_gap_eV": 2.61, "gap_type": "indirect", "valence_top_at": "zone-boundary point k = (0.5, 0, −0.5)", "conduction_bottom_at": "zone-boundary point k = (0.5, 0, 0)", "least_direct_gap_eV": 2.74, "least_direct_gap_at": "zone-boundary point k = (0.5, 0, −0.5)", "sizes_of_the_largest_moments_within_atomic_spheres_μB": {"Co": 0.93, "O": 0.14}}, "ground_state": {"method": "r²SCAN+U", "program": "dft", "energy_above_hull_meV_per_atom": 40, "band_gap_eV": 1.53, "magnetic_order": "ferrimagnetic", "kind_of_order_is_decided_in_this_method": false}, "notes_on_the_results": {"notes": ["Both edges belong to the minority spin.", "The remaining notes are on the crystal's structure and ground state.", "The crystal's relaxation began in space group C2/m with 13 atoms in the primitive cell, and didn't keep that symmetry.", "Learned potentials relaxed some other structures of this formula and put them higher, and DFT didn't calculate them, so one may still be lower.", "The magnetic order is undecided, since the lowest states are too close to rank with confidence."]}, "run_times": {"this_property": ["HSE06 single point with band energies (13 atoms, 60 k-points, bands at 7 k-points, spin-polarised): 2.5 min on 16 vCPUs (AMD EPYC)."]}}